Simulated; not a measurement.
{"formula": "Bi3RhO7", "space_group": "C222_1", "property": "surface energy and work function", "of": {"face": "(0 0 1)", "terminations": ["2 O, with BiRh at 0.23 Å beneath it as cut", "Bi2O3, with 2 O at 1.63 Å beneath it as cut"]}, "method": {"name": "r²SCAN on a slab", "program": "dft", "known_error": "In our r²SCAN tests, work functions were 0.2 eV too low on average and up to 0.7 (37 faces of 16 crystals), and five elements' mean surface energies within 21% of measurement; compounds' are untested."}, "notes": ["The surface stress is rough: in our test on one face of a metal, it went from 0.8 to 1.9 N/m with the mesh and the thickness.", "The cut breaks 14.8 Bi–O (2.27 to 2.44 Å) and 2.5 Rh–O (1.98 Å) bonds per nm², for the two new faces together.", "The slab's two sides differ, so its energy and stress are their means, and any pair of numbers is in the order of the terminations.", "The slab is bare and stoichiometric. A learned potential (PET-OMat) chose its cut and starting positions, from which r²SCAN relaxed it, with its middle held. A reconstruction may have been missed, and no other thickness was tried.", "The values leave out spin–orbit coupling."], "structure": {"cell": {"a": 7.725, "b": 10.521, "c": 7.452}, "sites": [["Bi", "4a", 0.0268, 0, 0], ["Bi", "8c", 0.233, 0.2676, 0.7556], ["Rh", "4a", 0.4998, 0, 0], ["O", "4b", 0, 0.14, 0.25], ["O", "4b", 0, 0.5638, 0.25], ["O", "4b", 0, 0.8578, 0.25], ["O", "8c", 0.1876, 0.3721, 0.0326], ["O", "8c", 0.1991, 0.3775, 0.4696]], "relaxed_in": "r²SCAN", "starting_structure": "a calculated one from the Alexandria database", "slab": {"atoms": 44, "thickness_A": 14.9, "surface_cell": {"a": 6.53, "b": 6.53, "gamma": 107.4}}}, "values": {"mean_surface_energy_J_per_m2": 0.65, "work_function_eV": [5.12, 4.65], "mean_tensile_surface_stress_averaged_over_directions_N_per_m": 0.7, "outer_atoms_move_out_from_slab_middle_A": [{"O": -0.14}, {"Bi": -0.08, "O": {"least": -0.24, "greatest": -0.03}}]}, "ground_state": {"method": "r²SCAN", "program": "dft", "energy_above_hull_meV_per_atom": 44, "magnetic_order": "none"}, "run_times": {"this_property": ["The learned potential PET-OMat, first guess at the structure, which DFT may not use (22 atoms): 9 s on 4 vCPUs (AMD EPYC).", "The learned potential PET-OMat, screening and relaxations of candidate slabs, 4 runs: from 2.7 min (at most 200 atoms, 1 face) to 7.8 min (at most 112 atoms, 13 faces) on 16 vCPUs, summing to 18 min.", "r²SCAN relaxation in a fixed cell, 6 runs (cell with vacuum): from 33 s (44 atoms, 30 k-points, 7 steps) to 6.3 min (66 atoms, 24 k-points, 7 steps) on 16 vCPUs, summing to 20 min.", "r²SCAN single point, 9 runs: from 57 s (44 atoms, 72 k-points, cell with vacuum) to 7.3 min (66 atoms, 54 k-points, cell with vacuum) on 16 vCPUs, summing to 25 min.", "Together these used 17 vCPU-hours.", "These runs were for 6 cuts of its faces together."]}}